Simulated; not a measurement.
{"material": "amorphous SiO₂/largely crystalline HfO₂ with an oxide layer of 75% Ca and 25% Sn", "family": "dipole layers between amorphous silica and largely crystalline hafnia", "design": {"dopant": "Sn", "codopant": "Ca", "share": 75}, "added_cations_1e14_per_cm2": {"Ca": 5.44, "Sn": 1.81}, "method": "Learned potentials made this structure. NEP89 quenched the two films, and PET-MAD relaxed them, and then, with every mass set to 25 u, melted the middle of the stack at 5000 K, held it at 3200 K for 4.5 ps, cooled it to 1400 K in 9 ps and then to 100 K, and relaxed it. r²SCAN at 500 eV (PAW, Γ point, dipole correction) then relaxed it for up to 12 steps, towards 0.12 eV/Å. Atoms tagged 0 stayed where the potentials put them, and those tagged 2 moved as one body. The undoped stacks' and crystalline oxides' values were calculated beforehand in the DFT code, with the same PAW files. A threshold shift is the vacuum step of a blank, which is the same stack with a layer of HfO₂, less this stack's.", "check_against_measurements": "This method missed its check: for six elements, differences between mean shifts were 0.32 V off, where 0.25 was allowed and predicting no change gives 0.44. That supports a large change's direction, and not its size. The other quantities are unchecked. No measured shift was compared for Ca. No measured shift was compared for Sn.", "limits": "There is no silicon channel, gate metal or fixed charge, and the layer was put at the interface by hand. The potentials have no explicit long-range electrostatics. PET-MAD's energies favour large dipoles more than r²SCAN's do, so it probably exaggerates differences between layers. The slab's free faces can set its gap. The melt's height is fixed by an assumed volume for each oxide, which the added thickness mostly repeats.", "note": "This is one small glass. Its step scatters from glass to glass by 0.6 to 1.2 V, depending on the layer, so only the mean of many is a prediction. A state's shares are as the DFT code divides it among the atoms, and another division would give other shares.", "zero_of_the_shifts": "The blank only adds HfO₂ to HfO₂, which should shift nothing, yet its vacuum step lies 0.26 ± 0.05 V from that of the stack with no layer, for an unknown cause. So the zero of these shifts is unsure by about that much, and those from the blank were mostly more negative than the measured ones.", "threshold_shift_of_all_cells_V": {"mean": -0.666, "standard_error": 0.08, "cells": 123, "mean_from_the_stack_with_no_layer": -0.394}, "r2SCAN": {"vacuum_step_hafnia_less_silica_eV": -2.976, "slab_gap_eV": 2.852, "highest_filled_state_shares": {"O": 0.95, "Si": 0.04, "Hf": 0.0, "Ca": 0.01, "Sn": 0.0}, "lowest_empty_state_shares": {"O": 0.52, "Si": 0.0, "Hf": 0.27, "Ca": 0.08, "Sn": 0.14}, "threshold_shift_V": 1.032, "largest_force_left_eV_per_angstrom": 0.058, "dopants": {"Ca": {"effective_coordination_number": 4.42, "oxygen_bond_angstrom": 2.321, "share_of_its_oxygens_on_Si": 0.7, "share_of_its_oxygens_on_Hf": 0.26}, "Sn": {"effective_coordination_number": 5.18, "oxygen_bond_angstrom": 2.043, "share_of_its_oxygens_on_Si": 0.1, "share_of_its_oxygens_on_Hf": 0.8}}, "Si_O_Si_bridges": 43, "oxygens_on_one_Si": 10, "O_O_bonds": 0}, "structure_from_the_learned_potentials": {"cell_angstrom": [10.5, 10.5, 29.0], "elements": "O O O O O Si Si O Si Si Si Si O O O O O O Si O O O Si O Si Si O Si Si O O O O O O Si O O O O Si O O O O Si Si Si O O O Si Si Si O O O O O O O Si O O O Si O O Si Si O O Hf Hf O Hf Hf O Hf O O O O O Hf O O O O Hf O O Hf Hf Hf Hf Hf O Hf O O Hf Hf O O O O O O O O Hf O O Hf O Hf O O O O O Hf O O Hf O O O O O Hf O O O O Hf O Hf O O O Hf O O O Ca Ca O O O O O Sn O O Ca O Ca Sn Ca Ca", "tags": "111000101010110100111100010011000101110011101011010100111101110001110000212121122211121111122121111122212111222222222221211111122122211121121222111111111111111111", "positions_angstrom": [[7.534, 0.588, 9.945], [1.079, 7.959, 9.638], [9.628, 9.367, 13.674], [3.056, 2.138, 5.368], [9.836, 2.84, 7.66], [6.588, 8.017, 8.617], [7.769, 6.69, 10.883], [6.633, 6.939, 7.413], [2.692, 8.186, 9.378], [5.746, 5.693, 6.925], [7.762, 3.95, 12.203], [9.728, 3.36, 6.106], [9.553, 9.575, 10.541], [5.749, 1.895, 14.401], [7.892, 8.933, 8.462], [2.788, 2.785, 10.761], [4.562, 0.267, 6.535], [6.863, 2.815, 7.6], [5.477, 3.4, 13.965], [0.668, 2.465, 12.288], [5.381, 0.684, 11.468], [6.533, 7.319, 10.054], [1.737, 2.535, 6.201], [1.404, 1.349, 7.277], [3.181, 6.99, 6.78], [0.184, 6.579, 9.849], [0.522, 5.616, 8.609], [4.098, 9.515, 7.401], [8.186, 8.938, 13.126], [3.989, 5.163, 10.691], [2.936, 9.624, 8.553], [5.341, 8.984, 8.291], [10.031, 4.957, 6.231], [2.082, 0.406, 11.72], [1.696, 6.51, 6.379], [1.535, 1.79, 11.096], [3.353, 7.848, 10.834], [0.635, 6.05, 11.323], [3.284, 7.019, 8.415], [5.412, 4.876, 8.286], [4.164, 3.586, 10.992], [0.621, 1.69, 9.758], [9.291, 4.252, 12.552], [1.871, 3.975, 6.97], [5.296, 6.77, 12.398], [6.883, 3.196, 6.006], [1.17, 6.044, 12.846], [10.399, 3.379, 13.374], [3.531, 8.483, 6.279], [9.745, 2.589, 14.571], [0.426, 2.668, 5.245], [3.966, 6.509, 11.629], [5.512, 3.273, 8.4], [0.095, 1.511, 8.233], [9.089, 6.715, 9.921], [8.122, 7.605, 12.178], [0.82, 7.275, 13.783], [0.975, 4.633, 13.726], [6.562, 4.777, 5.876], [5.312, 3.005, 9.98], [7.554, 10.372, 12.606], [8.668, 10.075, 9.332], [9.449, 0.382, 8.135], [4.343, 6.039, 6.2], [8.344, 2.953, 5.398], [6.937, 0.882, 11.408], [7.386, 5.13, 11.161], [6.863, 4.225, 13.558], [0.892, 5.282, 7.071], [4.426, 1.811, 6.158], [4.299, 2.592, 7.582], [5.72, 2.302, 5.31], [7.407, 1.817, 23.325], [0.361, 2.803, 19.558], [2.154, 0.673, 23.744], [0.409, 8.089, 19.596], [3.906, 1.824, 23.324], [5.715, 6.899, 19.607], [9.174, 0.228, 18.304], [2.151, 5.927, 23.752], [0.404, 3.077, 21.746], [9.154, 8.367, 23.693], [5.641, 4.255, 19.963], [0.636, 6.725, 18.018], [3.916, 2.778, 19.574], [5.659, 0.673, 23.747], [3.664, 6.738, 17.955], [3.94, 7.383, 14.971], [9.122, 1.725, 19.779], [7.424, 2.964, 19.529], [9.169, 4.243, 19.973], [0.401, 5.602, 21.937], [3.902, 7.077, 23.322], [2.102, 0.197, 18.258], [9.154, 9.735, 22.215], [5.511, 5.496, 18.138], [7.392, 8.062, 19.786], [5.663, 9.462, 20.117], [9.31, 5.566, 18.07], [9.041, 6.913, 19.546], [9.152, 5.925, 23.755], [0.403, 1.82, 23.325], [5.655, 9.738, 22.219], [0.348, 9.385, 18.092], [5.654, 5.929, 23.751], [2.131, 9.445, 19.988], [7.397, 9.305, 18.271], [2.145, 4.183, 20.125], [7.406, 0.352, 21.927], [5.653, 3.115, 23.699], [9.155, 3.112, 23.707], [2.153, 9.741, 22.215], [2.151, 8.368, 23.688], [0.403, 8.328, 21.735], [7.404, 7.074, 23.324], [0.403, 0.355, 21.929], [9.154, 4.484, 22.232], [7.413, 3.075, 21.746], [5.65, 8.369, 23.694], [3.988, 9.337, 18.252], [3.905, 8.329, 21.736], [0.388, 1.374, 17.981], [2.136, 5.469, 18.605], [2.155, 6.897, 20.053], [2.353, 9.796, 16.292], [5.686, 0.274, 18.416], [0.464, 4.237, 18.038], [7.409, 8.324, 21.737], [3.903, 5.601, 21.939], [2.139, 1.709, 19.754], [3.907, 0.355, 21.931], [5.654, 4.489, 22.229], [2.156, 3.114, 23.699], [7.379, 1.444, 17.992], [4.805, 4.435, 15.002], [8.847, 7.001, 16.679], [0.402, 7.076, 23.321], [6.112, 6.965, 16.81], [3.879, 7.992, 19.7], [9.153, 0.668, 23.745], [9.177, 9.447, 20.076], [7.406, 5.601, 21.938], [2.151, 4.488, 22.228], [3.906, 3.077, 21.742], [7.511, 2.394, 11.844], [7.409, 4.564, 18.026], [0.191, 8.657, 15.603], [8.039, 1.18, 14.712], [3.817, 4.23, 18.062], [5.737, 9.808, 16.38], [2.808, 6.045, 12.737], [3.942, 1.324, 18.044], [7.241, 8.417, 14.386], [4.042, 8.692, 16.333], [4.53, 3.303, 12.58], [8.82, 10.072, 16.317], [2.92, 5.463, 14.958], [5.692, 1.746, 19.857], [0.618, 9.181, 11.926], [7.452, 8.501, 16.366], [4.037, 0.838, 12.981], [6.048, 6.409, 14.342]]}, "structure_after_r2SCAN": {"cell_angstrom": [10.5, 10.5, 29.0], "elements": "O O O O O Si Si O Si Si Si Si O O O O O O Si O O O Si O Si Si O Si Si O O O O O O Si O O O O Si O O O O Si Si Si O O O Si Si Si O O O O O O O Si O O O Si O O Si Si O O Hf Hf O Hf Hf O Hf O O O O O Hf O O O O Hf O O Hf Hf Hf Hf Hf O Hf O O Hf Hf O O O O O O O O Hf O O Hf O Hf O O O O O Hf O O Hf O O O O O Hf O O O O Hf O Hf O O O Hf O O O Ca Ca O O O O O Sn O O Ca O Ca Sn Ca Ca", "tags": "111000101010110100111100010011000101110011101011010100111101110001110000212121122211121111122121111122212111222222222221211111122122211121121222111111111111111111", "positions_angstrom": [[7.426, 0.639, 9.801], [1.015, 8.0, 9.561], [9.364, 9.511, 13.59], [3.056, 2.138, 5.368], [9.836, 2.84, 7.66], [6.588, 8.017, 8.617], [7.727, 6.649, 10.821], [6.633, 6.939, 7.413], [2.645, 8.189, 9.347], [5.746, 5.693, 6.925], [7.677, 3.909, 12.074], [9.728, 3.36, 6.106], [9.414, 9.623, 10.57], [5.738, 1.874, 14.28], [7.892, 8.933, 8.462], [2.858, 2.706, 10.544], [4.562, 0.267, 6.535], [6.863, 2.815, 7.6], [5.439, 3.384, 13.884], [0.899, 2.806, 12.199], [5.199, 0.756, 11.282], [6.489, 7.346, 10.062], [1.737, 2.535, 6.201], [1.404, 1.349, 7.277], [3.181, 6.99, 6.78], [0.13, 6.618, 9.796], [0.522, 5.616, 8.609], [4.098, 9.515, 7.401], [7.996, 8.93, 12.972], [3.89, 5.156, 10.686], [2.936, 9.624, 8.553], [5.341, 8.984, 8.291], [10.031, 4.957, 6.231], [1.988, 0.502, 11.801], [1.696, 6.51, 6.379], [1.564, 1.867, 11.051], [3.244, 7.842, 10.83], [0.54, 6.134, 11.295], [3.284, 7.019, 8.415], [5.412, 4.876, 8.286], [4.144, 3.579, 10.934], [0.566, 1.688, 9.782], [9.219, 4.184, 12.362], [1.871, 3.975, 6.97], [5.171, 6.787, 12.388], [6.883, 3.196, 6.006], [1.056, 6.216, 12.82], [10.393, 3.496, 13.246], [3.531, 8.483, 6.279], [9.814, 2.57, 14.378], [0.426, 2.668, 5.245], [3.849, 6.502, 11.614], [5.512, 3.273, 8.4], [0.095, 1.511, 8.233], [9.028, 6.714, 9.844], [8.084, 7.506, 12.164], [0.707, 7.537, 13.625], [0.724, 4.872, 13.766], [6.562, 4.777, 5.876], [5.378, 3.066, 9.997], [7.29, 10.28, 12.375], [8.608, 10.115, 9.301], [9.449, 0.382, 8.135], [4.343, 6.039, 6.2], [8.344, 2.953, 5.398], [6.759, 0.881, 11.235], [7.304, 5.09, 11.038], [6.806, 4.221, 13.439], [0.892, 5.282, 7.071], [4.426, 1.811, 6.158], [4.299, 2.592, 7.582], [5.72, 2.302, 5.31], [7.101, 2.15, 23.138], [0.07, 3.111, 19.364], [1.848, 1.006, 23.558], [0.092, 8.412, 19.423], [3.601, 2.156, 23.138], [5.412, 7.221, 19.457], [8.874, 0.534, 18.092], [1.845, 6.26, 23.566], [0.098, 3.41, 21.559], [8.848, 8.699, 23.507], [5.324, 4.568, 19.796], [0.328, 7.049, 17.862], [3.598, 3.09, 19.36], [5.353, 1.006, 23.561], [3.377, 7.095, 17.808], [3.698, 7.296, 14.983], [8.828, 2.048, 19.581], [7.125, 3.246, 19.341], [8.877, 4.564, 19.811], [0.096, 5.935, 21.751], [3.596, 7.41, 23.135], [1.81, 0.473, 18.038], [8.849, 10.067, 22.029], [5.24, 5.781, 18.008], [7.074, 8.394, 19.598], [5.368, 9.802, 19.93], [9.009, 5.876, 17.913], [8.72, 7.246, 19.365], [8.846, 6.258, 23.568], [0.098, 2.152, 23.138], [5.35, 10.071, 22.032], [0.039, 9.688, 17.913], [5.348, 6.262, 23.565], [1.824, 9.773, 19.801], [7.079, 9.609, 18.066], [1.85, 4.5, 19.934], [7.101, 0.684, 21.74], [5.348, 3.448, 23.512], [8.849, 3.444, 23.521], [1.848, 10.073, 22.029], [1.845, 8.701, 23.501], [0.097, 8.661, 21.548], [7.099, 7.407, 23.138], [0.097, 0.688, 21.743], [8.848, 4.817, 22.046], [7.108, 3.407, 21.559], [5.344, 8.702, 23.507], [3.69, 9.663, 18.087], [3.599, 8.662, 21.549], [0.097, 1.676, 17.792], [1.83, 5.809, 18.433], [1.853, 7.222, 19.882], [2.062, 9.884, 16.149], [5.366, 0.579, 18.175], [0.168, 4.555, 17.87], [7.103, 8.656, 21.551], [3.597, 5.934, 21.752], [1.847, 2.013, 19.553], [3.602, 0.688, 21.745], [5.348, 4.822, 22.043], [1.85, 3.447, 23.513], [7.075, 1.736, 17.826], [4.795, 4.401, 14.96], [8.576, 7.276, 16.512], [0.096, 7.409, 23.135], [5.894, 7.192, 16.722], [3.584, 8.336, 19.536], [8.847, 1.001, 23.559], [8.859, 9.78, 19.888], [7.1, 5.934, 21.751], [1.845, 4.82, 22.042], [3.6, 3.41, 21.556], [7.426, 2.324, 11.811], [7.118, 4.836, 17.879], [-0.059, 8.776, 15.51], [8.089, 1.192, 14.267], [3.505, 4.566, 17.848], [5.371, 9.927, 16.174], [2.684, 6.054, 12.727], [3.623, 1.648, 17.808], [7.01, 8.473, 14.227], [3.722, 8.73, 16.233], [4.428, 3.301, 12.547], [8.533, 10.32, 16.141], [2.835, 5.277, 14.881], [5.363, 2.057, 19.631], [0.512, 9.286, 11.918], [7.154, 8.767, 16.177], [4.014, 0.779, 12.943], [5.918, 6.42, 14.306]]}, "run_times": ["melt and quench of 2 cells with the learned potential PET-MAD, 64 runs (162 atoms): 1,901 to 6,134 s each on 4 vCPUs (AMD EPYC, Intel Xeon).", "r²SCAN relaxation, 128 runs (162 atoms): 123 to 1,045 s each on 16 vCPUs (AMD EPYC, Intel Xeon).", "HSE06 single point, 4 runs (162 atoms): 644 to 1,051 s each on 16 vCPUs (Intel Xeon)."]}